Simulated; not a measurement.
{"material": "Ru(0001) on MgSiN₂(010) (β-NaFeO₂ structure)", "family": "metal films on covalent crystals", "design": {"metal": "Ru(0001)", "substrate": "MgSiN2(010)"}, "interface": "Ru(0001) on MgSiN₂(010) (β-NaFeO₂ structure)", "metal_structure": "hcp", "model": "A clean film on a clean face, at 0 K. It is strained to a common cell with at least six of its atoms to a layer, and never to a smaller one or a multiple of that, even where the two lattices match, so it usually meets the face at many different sites. The work of adhesion is the work to part them, or twice the metal's surface energy if that is less. The contact angle follows from it by the Young–Dupré equation.", "method": "r²SCAN+rVV10 with PAW at 450 eV, in the DFT code. The learned potential PET-MAD searched for the face's reconstruction and the film's placing, and DFT relaxed the lowest that it found, with the ceramic's lower half held and the film's outer layers rigid. There is no dipole correction. Each material's crystal and surface energy, and an insulator's band edges, were calculated once beforehand, and aren't among this design's timed runs.", "check_against_measurements": {"summary": "This method failed its check. The work of adhesion was compared with published wetting, mostly read at second hand. Nearly all is of liquid drops, whose works were divided by 0.78, the median ratio of the liquids' measured tensions to the calculated surface energies. On 27 pairs, changes were 0.65 J/m² off, where 0.45 was allowed and predicting none gives 0.61, and the values were 0.7 J/m² too high on average, perhaps because the measured faces were oxidised. Changes of metal on one crystal were 0.44 off, against 0.70, and changes of crystal 0.92, against 0.36. The angle was not scored, and the height and the barrier are unchecked. Only six of the listed crystals were compared, and no film of Sb, Bi or a compound.", "properties": {}}, "work_of_adhesion_J_per_m2": 2.33, "work_to_part_J_per_m2": 2.33, "work_to_part_before_sides_relax_J_per_m2": 3.38, "work_to_part_by_PET_MAD_J_per_m2": 1.63, "given_back_as_sides_relax_J_per_m2": {"film": 0.26, "ceramic": 0.78}, "contact_angle_degrees": 106, "metal_surface_energy_J_per_m2": 3.24, "ceramic_surface_energy_mean_of_both_faces_J_per_m2": 2.35, "first_layer_above_highest_ceramic_atom_angstrom": 1.85, "first_layer_to_nearest_ceramic_atom": {"Ru–N": {"least_angstrom": 2.17, "mean_angstrom": 2.49, "film_atoms": 13, "film_atoms_near_the_least": 8, "near_means_within_angstrom": 0.35}, "Ru–Si": {"least_angstrom": 2.34, "mean_angstrom": 2.92, "film_atoms": 13, "film_atoms_near_the_least": 4, "near_means_within_angstrom": 0.35}, "Ru–Mg": {"least_angstrom": 2.5, "mean_angstrom": 3.04, "film_atoms": 13, "film_atoms_near_the_least": 5, "near_means_within_angstrom": 0.35}}, "in_the_top_angstrom_of_a_cell_of_the_bare_face": "2 N, 1 Mg and 1 Si", "area_angstrom2": 78.6, "film_principal_strains": [0.0208, -0.0586], "angle_as_laid_between_film_shortest_in_plane_bond_and_face_shortest_repeat_degrees": 8.6, "k_mesh": [4, 3, 1], "electron_barrier_with_HSE06_edges_eV": 3.02, "ceramic_HSE06_gap_on_its_mesh_eV": 5.58, "barrier_range_over_the_middle_atoms_eV": 0.2, "barrier_definition": "The bulk's HSE06 conduction edge, lined up on the electrostatic potential at the slab's middle atoms, less the slab's r²SCAN+rVV10 Fermi level. The range is the span of those atoms' line-ups. That span is between single sites of a thin, relaxed slab, and isn't the mean's error. In 173 test designs the innermost atoms alone moved the mean by at most about 0.25 eV.", "bulk_HSE06_and_r2SCAN_edges_seconds_on_16_CPUs": 57, "crystals": ["MgSiN₂ is indexed in Pna21, with a = 5.263 Å, b = 6.444 Å, c = 4.979 Å, as DFT relaxed it. It started from the Materials Project's entry mp-3677, which PET-MAD relaxed first."], "structure_relaxed_by_PET_MAD": {"cell_angstrom": [[4.979, 5.263, 0.0], [-9.957, 5.263, 0.0], [0.0, 0.0, 31.045]], "elements": ["N", "N", "N", "Si", "Si", "Si", "Mg", "Mg", "Mg", "N", "N", "N", "N", "N", "N", "Mg", "Mg", "Mg", "Si", "Si", "Si", "N", "N", "N", "N", "N", "N", "Si", "Si", "Si", "Mg", "Mg", "Mg", "N", "N", "N", "N", "N", "N", "Mg", "Mg", "Mg", "Si", "Si", "Si", "N", "N", "N", "N", "N", "N", "Si", "Si", "Si", "Mg", "Mg", "Mg", "N", "N", "N", "N", "N", "N", "Mg", "Mg", "Mg", "Si", "Si", "Si", "N", "N", "N", "N", "N", "N", "Si", "Si", "Si", "Mg", "Mg", "Mg", "N", "N", "N", "N", "N", "N", "Mg", "Mg", "Mg", "Si", "Si", "Si", "N", "N", "N", "Ru", "Ru", "Ru", "Ru", "Ru", "Ru", "Ru", "Ru", "Ru", "Ru", "Ru", "Ru", "Ru", "Ru", "Ru", "Ru", "Ru", "Ru", "Ru", "Ru", "Ru", "Ru", "Ru", "Ru", "Ru", "Ru", "Ru", "Ru", "Ru", "Ru", "Ru", "Ru", "Ru", "Ru", "Ru", "Ru", "Ru", "Ru", "Ru", "Ru", "Ru", "Ru", "Ru", "Ru", "Ru", "Ru", "Ru", "Ru", "Ru", "Ru", "Ru", "Ru"], "positions_angstrom": [[-2.961, 8.417, 5.5], [2.018, 3.154, 5.5], [-2.961, 3.154, 5.5], [-7.386, 4.611, 5.992], [2.571, 4.611, 5.992], [-2.408, 4.611, 5.992], [-4.986, 3.083, 5.652], [-4.986, 8.346, 5.652], [-0.007, 3.083, 5.652], [-5.761, 4.98, 5.897], [4.196, 4.98, 5.897], [-0.783, 4.98, 5.897], [-3.268, 5.535, 7.119], [-8.246, 5.535, 7.119], [1.711, 5.535, 7.119], [-2.54, 7.409, 7.232], [-7.518, 7.409, 7.232], [-2.54, 2.146, 7.232], [-5.001, 5.637, 7.292], [-0.022, 0.374, 7.292], [-0.022, 5.637, 7.292], [-0.446, 7.321, 7.475], [-5.424, 7.321, 7.475], [-0.446, 2.058, 7.475], [-5.425, 4.689, 8.716], [-5.425, 9.952, 8.716], [-0.446, 4.689, 8.716], [-4.976, 8.259, 8.892], [0.003, 2.996, 8.892], [-4.976, 2.996, 8.892], [-7.534, 4.809, 8.953], [2.423, 4.809, 8.953], [-2.556, 4.809, 8.953], [-3.245, 8.138, 9.087], [1.733, 2.875, 9.087], [-3.245, 2.875, 9.087], [-0.759, 7.638, 10.322], [-5.738, 7.638, 10.322], [-0.759, 2.374, 10.322], [-0.06, 5.708, 10.502], [-5.038, 5.708, 10.502], [-0.06, 0.445, 10.502], [-2.489, 7.524, 10.52], [-7.467, 7.524, 10.52], [-2.489, 2.261, 10.52], [-2.935, 5.836, 10.713], [-7.914, 5.836, 10.713], [2.043, 5.836, 10.713], [-2.932, 8.47, 11.932], [2.045, 3.206, 11.936], [-2.925, 3.206, 11.938], [-7.47, 4.896, 12.13], [2.49, 4.894, 12.132], [-2.486, 4.896, 12.129], [-5.036, 3.074, 12.141], [-5.045, 8.338, 12.14], [-0.068, 3.074, 12.144], [-5.74, 5.006, 12.323], [4.219, 5.014, 12.317], [-0.758, 5.019, 12.321], [-3.246, 5.516, 13.562], [-8.23, 5.515, 13.564], [1.737, 5.507, 13.575], [-2.537, 7.452, 13.71], [-7.54, 7.455, 13.736], [-2.552, 2.187, 13.735], [-4.977, 5.632, 13.739], [-0.004, 0.365, 13.743], [0.01, 5.637, 13.74], [-0.424, 7.327, 13.961], [-5.435, 7.314, 13.942], [-0.444, 2.054, 13.962], [-5.413, 4.686, 15.158], [-5.456, 9.939, 15.137], [-0.453, 4.679, 15.134], [-4.994, 8.269, 15.346], [-0.002, 3.008, 15.365], [-4.953, 3.009, 15.378], [-7.528, 4.814, 15.396], [2.407, 4.792, 15.438], [-2.562, 4.828, 15.406], [-3.264, 8.153, 15.514], [1.713, 2.867, 15.595], [-3.234, 2.897, 15.583], [-0.74, 7.601, 16.769], [-5.754, 7.639, 16.767], [-0.77, 2.414, 16.79], [-0.187, 5.642, 16.886], [-4.989, 5.729, 16.877], [-0.122, 0.423, 16.881], [-2.452, 7.587, 16.922], [-7.464, 7.483, 17.006], [-2.486, 2.231, 16.991], [-2.901, 5.892, 17.22], [-7.991, 5.782, 17.18], [2.086, 5.797, 17.264], [4.577, 8.211, 18.938], [3.367, 5.77, 19.134], [7.246, 8.62, 19.165], [3.008, 10.287, 19.039], [1.909, 7.917, 19.235], [5.859, 10.722, 19.164], [0.382, 9.879, 19.259], [-0.696, 7.533, 19.072], [-1.113, 11.892, 19.254], [-2.275, 9.538, 18.605], [1.567, 12.316, 19.107], [-3.748, 11.452, 19.17], [-5.039, 8.994, 19.092], [4.519, 9.766, 21.156], [3.413, 7.361, 21.2], [7.209, 10.206, 21.309], [3.019, 11.82, 21.164], [1.9, 9.404, 21.295], [0.66, 6.951, 21.254], [0.322, 11.419, 21.298], [-0.879, 8.974, 21.231], [-1.226, 13.454, 21.275], [-2.364, 10.993, 21.278], [-3.501, 8.595, 21.194], [6.021, 7.762, 21.198], [-5.047, 10.572, 21.191], [4.639, 8.286, 23.417], [3.49, 5.856, 23.417], [7.32, 8.69, 23.417], [3.108, 10.31, 23.417], [1.959, 7.881, 23.417], [5.788, 10.715, 23.417], [0.427, 9.905, 23.417], [-0.722, 7.476, 23.417], [-1.105, 11.929, 23.417], [-2.254, 9.5, 23.417], [1.576, 12.334, 23.417], [-3.786, 11.525, 23.417], [-4.935, 9.095, 23.417], [4.512, 9.77, 25.545], [3.363, 7.341, 25.545], [7.193, 10.175, 25.545], [2.98, 11.794, 25.545], [1.831, 9.365, 25.545], [0.682, 6.936, 25.545], [0.299, 11.39, 25.545], [-0.85, 8.96, 25.545], [-1.233, 13.414, 25.545], [-2.382, 10.985, 25.545], [-3.531, 8.556, 25.545], [6.044, 7.746, 25.545], [-5.063, 10.58, 25.545]]}, "structure_relaxed_by_DFT": {"cell_angstrom": [[4.979, 5.263, 0.0], [-9.957, 5.263, 0.0], [0.0, 0.0, 31.045]], "elements": ["N", "N", "N", "Si", "Si", "Si", "Mg", "Mg", "Mg", "N", "N", "N", "N", "N", "N", "Mg", "Mg", "Mg", "Si", "Si", "Si", "N", "N", "N", "N", "N", "N", "Si", "Si", "Si", "Mg", "Mg", "Mg", "N", "N", "N", "N", "N", "N", "Mg", "Mg", "Mg", "Si", "Si", "Si", "N", "N", "N", "N", "N", "N", "Si", "Si", "Si", "Mg", "Mg", "Mg", "N", "N", "N", "N", "N", "N", "Mg", "Mg", "Mg", "Si", "Si", "Si", "N", "N", "N", "N", "N", "N", "Si", "Si", "Si", "Mg", "Mg", "Mg", "N", "N", "N", "N", "N", "N", "Mg", "Mg", "Mg", "Si", "Si", "Si", "N", "N", "N", "Ru", "Ru", "Ru", "Ru", "Ru", "Ru", "Ru", "Ru", "Ru", "Ru", "Ru", "Ru", "Ru", "Ru", "Ru", "Ru", "Ru", "Ru", "Ru", "Ru", "Ru", "Ru", "Ru", "Ru", "Ru", "Ru", "Ru", "Ru", "Ru", "Ru", "Ru", "Ru", "Ru", "Ru", "Ru", "Ru", "Ru", "Ru", "Ru", "Ru", "Ru", "Ru", "Ru", "Ru", "Ru", "Ru", "Ru", "Ru", "Ru", "Ru", "Ru", "Ru"], "positions_angstrom": [[-2.961, 8.417, 5.5], [2.018, 3.154, 5.5], [-2.961, 3.154, 5.5], [-7.386, 4.611, 5.992], [2.571, 4.611, 5.992], [-2.408, 4.611, 5.992], [-4.986, 3.083, 5.652], [-4.986, 8.346, 5.652], [-0.007, 3.083, 5.652], [-5.761, 4.98, 5.897], [4.196, 4.98, 5.897], [-0.783, 4.98, 5.897], [-3.268, 5.535, 7.119], [-8.246, 5.535, 7.119], [1.711, 5.535, 7.119], [-2.54, 7.409, 7.232], [-7.518, 7.409, 7.232], [-2.54, 2.146, 7.232], [-5.001, 5.637, 7.292], [-0.022, 0.374, 7.292], [-0.022, 5.637, 7.292], [-0.446, 7.321, 7.475], [-5.424, 7.321, 7.475], [-0.446, 2.058, 7.475], [-5.425, 4.689, 8.716], [-5.425, 9.952, 8.716], [-0.446, 4.689, 8.716], [-4.976, 8.259, 8.892], [0.003, 2.996, 8.892], [-4.976, 2.996, 8.892], [-7.534, 4.809, 8.953], [2.423, 4.809, 8.953], [-2.556, 4.809, 8.953], [-3.245, 8.138, 9.087], [1.733, 2.875, 9.087], [-3.245, 2.875, 9.087], [-0.759, 7.638, 10.322], [-5.738, 7.638, 10.322], [-0.759, 2.374, 10.322], [-0.06, 5.708, 10.502], [-5.038, 5.708, 10.502], [-0.06, 0.445, 10.502], [-2.489, 7.524, 10.52], [-7.467, 7.524, 10.52], [-2.489, 2.261, 10.52], [-2.935, 5.836, 10.713], [-7.914, 5.836, 10.713], [2.043, 5.836, 10.713], [-2.932, 8.467, 11.934], [2.046, 3.203, 11.936], [-2.929, 3.205, 11.936], [-7.466, 4.893, 12.127], [2.494, 4.891, 12.128], [-2.484, 4.894, 12.128], [-5.033, 3.077, 12.131], [-5.038, 8.333, 12.138], [-0.062, 3.074, 12.136], [-5.734, 5.009, 12.315], [4.224, 5.004, 12.309], [-0.754, 5.011, 12.308], [-3.24, 5.516, 13.561], [-8.223, 5.514, 13.556], [1.742, 5.508, 13.564], [-2.532, 7.45, 13.72], [-7.526, 7.446, 13.73], [-2.545, 2.184, 13.731], [-4.971, 5.629, 13.734], [0.003, 0.362, 13.73], [0.012, 5.634, 13.724], [-0.427, 7.323, 13.932], [-5.423, 7.312, 13.949], [-0.444, 2.047, 13.938], [-5.427, 4.678, 15.138], [-5.444, 9.937, 15.125], [-0.46, 4.673, 15.107], [-4.973, 8.27, 15.353], [0.002, 3.002, 15.339], [-4.954, 3.0, 15.349], [-7.526, 4.819, 15.39], [2.428, 4.783, 15.412], [-2.549, 4.822, 15.408], [-3.247, 8.162, 15.524], [1.72, 2.867, 15.556], [-3.238, 2.903, 15.548], [-0.739, 7.561, 16.722], [-5.742, 7.645, 16.782], [-0.779, 2.398, 16.75], [-0.14, 5.617, 16.861], [-5.005, 5.711, 16.854], [-0.101, 0.418, 16.87], [-2.438, 7.583, 16.935], [-7.477, 7.503, 16.99], [-2.502, 2.229, 16.97], [-2.914, 5.89, 17.223], [-7.95, 5.792, 17.171], [2.084, 5.783, 17.214], [4.554, 8.224, 18.918], [3.344, 5.79, 19.103], [7.228, 8.633, 19.112], [2.997, 10.301, 19.018], [1.909, 7.932, 19.202], [5.85, 10.732, 19.139], [0.382, 9.893, 19.209], [-0.703, 7.541, 19.021], [-1.131, 11.924, 19.197], [-2.308, 9.537, 18.736], [1.55, 12.327, 19.106], [-3.783, 11.508, 19.136], [-5.057, 9.014, 19.038], [4.49, 9.784, 21.14], [3.376, 7.368, 21.193], [7.183, 10.208, 21.264], [2.984, 11.83, 21.148], [1.857, 9.408, 21.258], [0.652, 6.971, 21.219], [0.291, 11.418, 21.237], [-0.887, 8.997, 21.174], [-1.254, 13.461, 21.212], [-2.397, 10.996, 21.218], [-3.533, 8.599, 21.156], [6.018, 7.789, 21.174], [-5.07, 10.589, 21.148], [4.605, 8.298, 23.341], [3.456, 5.868, 23.341], [7.286, 8.702, 23.341], [3.073, 10.322, 23.341], [1.924, 7.893, 23.341], [5.754, 10.727, 23.341], [0.392, 9.917, 23.341], [-0.757, 7.488, 23.341], [-1.14, 11.941, 23.341], [-2.289, 9.512, 23.341], [1.541, 12.346, 23.341], [-3.821, 11.536, 23.341], [-4.97, 9.107, 23.341], [4.477, 9.782, 25.469], [3.328, 7.353, 25.469], [7.158, 10.187, 25.469], [2.945, 11.806, 25.469], [1.796, 9.377, 25.469], [0.647, 6.948, 25.469], [0.264, 11.402, 25.469], [-0.885, 8.972, 25.469], [-1.268, 13.426, 25.469], [-2.417, 10.997, 25.469], [-3.566, 8.568, 25.469], [6.009, 7.758, 25.469], [-5.098, 10.592, 25.469]]}, "run_times": ["search of a film's placings with PET-MAD (148 atoms): 137 s on 16 vCPUs (AMD EPYC).", "r²SCAN+rVV10 relaxation of a slab, 5 runs (52 to 148 atoms): 43 to 604 s each on 16 vCPUs (AMD EPYC, Intel Xeon).", "r²SCAN+rVV10 levels of a slab (148 atoms): 117 s on 16 vCPUs (AMD EPYC)."]}